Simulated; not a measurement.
{"formula": "La7AsBr12", "space_group": "R-3", "property": "plasma frequency and Fermi velocity", "method": {"name": "r²SCAN+rVV10", "program": "The DFT code and BoltzTraP2 26.3.1", "known_error": "In our tests on 28 metals, its plasma frequencies missed the measured ones by 13% in the median and were mostly too high, most of all in the magnets Fe and FeSn, at 1.7 and 2.6 times the measured."}, "notes": ["BoltzTraP2 interpolated the bands from 464 irreducible k-points. The sums over the Fermi surface are at 300 K, without spin–orbit coupling. The plasma frequency is Drude's, unscreened. All electrons are taken to have one mean free path λ, which isn't calculated. Correlations that make electrons heavier are left out."], "caution": "Some of these results are doubtful; see the notes after them.", "structure": {"cell": {"a": 15.298, "c": 10.243}, "sites": [["La", "3a", 0, 0, 0], ["La", "18f", 0.0488, 0.1719, 0.3408], ["As", "3b", 0, 0, 0.5], ["Br", "18f", 0.0221, 0.5899, 0.1684], ["Br", "18f", 0.0521, 0.1857, 0.8425]], "relaxed_in": "r²SCAN+rVV10", "starting_structure": "a calculated one from the Alexandria database"}, "values": {"plasma_frequency_eV": 0.61, "rms_fermi_velocity_1e5_m_per_s": 1.44, "resistivity_times_mean_free_path_1e-16_ohm_m2": 211, "lowest_plasma_frequency_eV": 0.45, "highest_plasma_frequency_eV": 0.85, "resistivity_times_mean_free_path_along_best_axis_1e-16_ohm_m2": 117, "resistivity_times_mean_free_path_along_worst_axis_1e-16_ohm_m2": 354}, "ground_state": {"method": "r²SCAN+rVV10", "program": "dft", "energy_above_hull_meV_per_atom": 38, "magnetic_order": "none"}, "notes_on_the_results": {"notes": ["The plasma frequency is 0.45 eV in the ab plane and 0.85 along c, with a root mean square of 0.61. On their own k-mesh, these sums have 0.24 states per eV and atom at the Fermi level.", "The resistivity times λ is 354 × 10⁻¹⁶ Ω m² in the ab plane and 117 along c, with a harmonic mean of 211.", "In this method it has few carriers, whose number rests on a slight overlap of the bands, so these figures are only rough."]}, "run_times": {"this_property": ["r²SCAN+rVV10 single point with band energies, 7 runs (20 atoms, 80 k-points): from 15 s (bands at 23 k-points) to 2.4 min (bands at 464 k-points) on 16 vCPUs, summing to 11 min.", "BoltzTraP2, band interpolation and Boltzmann transport, 4 runs (20 atoms, 6 bands): from 2 s (60 irreducible k-points) to 3 s (464 irreducible k-points) on 4 vCPUs (AMD EPYC), summing to 10 s.", "Together these used 3.0 vCPU-hours."]}}